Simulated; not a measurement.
{"formula": "La2Rh4InGa3", "space_group": "P-4m2", "property": "Bader charges", "method": {"name": "r²SCAN, with Bader's analysis of the density", "program": "our DFT code", "known_error": "In our tests on over 100 crystals, our DFT code's and VASP's mean charges of an element differed by 0.01 e in the median, and by about 0.3 e at most, in perchlorates, where our DFT code's match a calculation with all the electrons."}, "notes": ["Sites are numbered by element in the order of the structure's list, and are given only where an element's atoms differ by 0.05 e or more.", "A Bader charge is not an oxidation state: in a salt it's usually smaller, and in an alloy it also counts how the atoms share the space.", "Our own script averages the atoms' charges, and gives any maximum of the density on a bond between two like atoms of a non-metal or metalloid to those atoms.", "Electrons between the atoms, as in an electride, count as an atom's unless the density has a maximum there."], "values": {"mean_charges_e": {"La": 1.62, "Rh": -1.02, "In": 0.32, "Ga": 0.17}, "charges_of_unlike_sites_e": {"Rh1": -0.85, "Rh2": -0.85, "Rh3": -1.18}, "mean_basin_volumes_Å3": {"La": 21.5, "Rh": 21.8, "In": 19.0, "Ga": 15.4}}, "structure": {"cell": {"a": 4.355, "c": 10.304}, "sites": [["La", "2g", 0, 0.5, 0.2333], ["Rh", "1a", 0, 0, 0], ["Rh", "1b", 0.5, 0.5, 0], ["Rh", "2g", 0, 0.5, 0.6419], ["In", "1c", 0.5, 0.5, 0.5], ["Ga", "1d", 0, 0, 0.5], ["Ga", "2g", 0, 0.5, 0.883]], "relaxed_in": "r²SCAN", "starting_structure": "a calculated one from the Alexandria database"}, "ground_state": {"method": "r²SCAN", "program": "our DFT code", "energy_above_hull_meV_per_atom": 33, "magnetic_order": "none"}, "run_times": {"this_property": ["Our DFT code, r²SCAN single point with Bader charges (10 atoms, 432 k-points): 50 s on 4 vCPUs (AMD EPYC)."]}}